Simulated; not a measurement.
{"formula": "CsAuI2Br2", "space_group": "P2_1/c", "property": "Bader charges", "method": {"name": "r²SCAN+rVV10, with Bader's analysis of the density", "program": "our DFT code", "known_error": "In our tests on over 100 crystals, our DFT code's and VASP's mean charges of an element differed by 0.01 e in the median, and by about 0.3 e at most, in perchlorates, where our DFT code's match a calculation with all the electrons."}, "notes": ["A Bader charge is not an oxidation state: in a salt it's usually smaller, and in an alloy it also counts how the atoms share the space.", "Our own script averages the atoms' charges, and gives any maximum of the density on a bond between two like atoms of a non-metal or metalloid to those atoms.", "The values leave out spin–orbit coupling.", "The remaining notes are on the crystal's structure and ground state.", "In our tests on compounds of Rh, Ir, Pd, Pt or Au with oxygen or a halogen, the gap in r²SCAN+rVV10 was typically 30 to 50% narrower than HSE06's, which may itself be too wide.", "With spin–orbit coupling a gap in r²SCAN+rVV10 is usually too narrow, so it needn't be nearer the real one than the gap without."], "values": {"mean_charges_e": {"Cs": 0.84, "Au": 0.32, "I": -0.2, "Br": -0.38}, "mean_basin_volumes_Å3": {"Cs": 38.1, "Au": 24.0, "I": 45.3, "Br": 36.8}}, "structure": {"cell": {"a": 7.645, "b": 6.5, "c": 10.535, "beta": 119.97}, "sites": [["Cs", "2a", 0, 0, 0], ["Au", "2d", 0.5, 0, 0.5], ["I", "4e", 0.4482, 0.1845, 0.8231], ["Br", "4e", 0.1312, 0.524, 0.8876]], "relaxed_in": "r²SCAN+rVV10", "starting_structure": "a calculated one, made by putting other elements into a structure from the Materials Project or the Crystallography Open Database and relaxing it with the learned potential PET-OMat"}, "ground_state": {"method": "r²SCAN+rVV10", "program": "our DFT code", "energy_above_hull_meV_per_atom": 7, "magnetic_order": "none"}, "run_times": {"this_property": ["Our DFT code, r²SCAN+rVV10 single point with Bader charges (12 atoms, 80 k-points): 20 s on 16 vCPUs (Intel Xeon)."]}}